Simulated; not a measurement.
{"formula": "Ba4AgAu3", "space_group": "Pmm2", "property": "electric field gradients and quadrupole couplings", "method": {"name": "r²SCAN", "program": "dft", "known_error": "These runs use's own PAW data, which differ from the ground state's."}, "notes": ["The gradients are for atoms at rest. Vzz is the tensor's principal value of largest size. A coupling is the size of eQVzz/h, for the isotope's tabulated quadrupole moment Q (Stone, IAEA, INDC(NDS)-0833, 2021). A site's number counts its element's sites in the structure's order.", "Spin–orbit coupling is left out, which can move the gradients at and beside Au. In our tests it moved some heavy elements' by next to nothing, and Bi's in Bi₂Se₃ by over half."], "caution": "Some of these results are doubtful; see the notes after them.", "structure": {"cell": {"a": 4.525, "b": 4.935, "c": 12.284}, "sites": [["Ba", "1a", 0, 0, 0], ["Ba", "1b", 0, 0.5, 0.2649], ["Ba", "1c", 0.5, 0, 0.4893], ["Ba", "1d", 0.5, 0.5, 0.7681], ["Ag", "1a", 0, 0, 0.6994], ["Au", "1b", 0, 0.5, 0.5565], ["Au", "1c", 0.5, 0, 0.2101], ["Au", "1d", 0.5, 0.5, 0.0514]], "relaxed_in": "r²SCAN", "starting_structure": "a calculated one from the Alexandria database"}, "values": {"sites": {"Ba1": {"Vzz_1e21_V_per_m2": 4.35, "asymmetry": 0.43, "isotope": "137Ba", "quadrupole_coupling_size_MHz": 24.8, "highest_NQR_line_MHz": 12.8}, "Ba2": {"Vzz_1e21_V_per_m2": 3.44, "asymmetry": 0.58, "isotope": "137Ba", "quadrupole_coupling_size_MHz": 19.6, "highest_NQR_line_MHz": 10.4}, "Ba3": {"Vzz_1e21_V_per_m2": 2.24, "asymmetry": 0.39, "isotope": "137Ba", "quadrupole_coupling_size_MHz": 12.8, "highest_NQR_line_MHz": 6.57}, "Ba4": {"Vzz_1e21_V_per_m2": -0.91, "asymmetry": 0.68, "isotope": "137Ba", "quadrupole_coupling_size_MHz": 5.22, "highest_NQR_line_MHz": 2.81}, "Ag": {"Vzz_1e21_V_per_m2": 5.49, "asymmetry": 0.44}, "Au1": {"Vzz_1e21_V_per_m2": 12.4, "asymmetry": 0.5, "Vzz_axis": "along a", "isotope": "197Au", "quadrupole_coupling_size_MHz": 164, "highest_NQR_line_MHz": 85.4}, "Au2": {"Vzz_1e21_V_per_m2": 8.4, "asymmetry": 0.71, "Vzz_axis": "along a", "isotope": "197Au", "quadrupole_coupling_size_MHz": 111, "highest_NQR_line_MHz": 60.1}, "Au3": {"Vzz_1e21_V_per_m2": 9.17, "asymmetry": 0.18, "Vzz_axis": "along a", "isotope": "197Au", "quadrupole_coupling_size_MHz": 121, "highest_NQR_line_MHz": 61.0}}}, "ground_state": {"method": "r²SCAN", "program": "dft", "energy_above_hull_meV_per_atom": 3, "magnetic_order": "none"}, "notes_on_the_results": {"notes": ["By Löwdin's projections in the DFT code, Au1's d orbitals hold 9.73 electrons, and dxy + dx²−y² − (dxz + dyz)/2 − dz² is 0.00, with z along the axis of Vzz; Au2's d orbitals hold 9.72 electrons, and dxy + dx²−y² − (dxz + dyz)/2 − dz² is 0.00, with z along the axis of Vzz; Au3's d orbitals hold 9.72 electrons, and dxy + dx²−y² − (dxz + dyz)/2 − dz² is 0.00, with z along the axis of Vzz. These counts move charge from anions to cations, so they compare only between sites with like neighbours, and to about 0.03 electron. A positive imbalance makes Vzz more positive, but uneven p orbitals, which aren't counted, often outweigh it.", "The gradient at Au1, Au2 and Au3 is less sure than the known error says. Those of linear gold(I) were 11 to 38% too small, and those of square-planar gold(III) up to 1.9 mm/s off, most of all where the measured one is near zero.", "At Ba1, Ba2, Ba3, Ba4 and Ag, a coarser mesh of k-points may change the gradient by up to a quarter, or by 0.04 × 10²¹ V/m² where it is small."]}, "run_times": {"this_property": ["r²SCAN single point with electric field gradients (8 atoms, 1,430 k-points): 6.4 min on 4 vCPUs (Intel Xeon).", "r²SCAN single point with electric field gradients on a coarser k-mesh as a check (8 atoms, 704 k-points): 60 s on 4 vCPUs (AMD EPYC).", "r²SCAN single point (8 atoms, 336 k-points): 46 s on 4 vCPUs (AMD EPYC).", "Together these used 33 vCPU-minutes."]}}